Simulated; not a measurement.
{"formula": "Sc2ZrFe4Si4", "space_group": "Immm", "property": "plasma frequency and Fermi velocity", "method": {"name": "r²SCAN", "program": "The DFT code and BoltzTraP2 26.3.1", "known_error": "In our tests on 28 metals, its plasma frequencies missed the measured ones by 13% in the median and were mostly too high, most of all in the magnets Fe and FeSn, at 1.7 and 2.6 times the measured."}, "notes": ["BoltzTraP2 interpolated the bands from 1386 irreducible k-points. The sums over the Fermi surface are at 300 K, without spin–orbit coupling, averaged over magnetic domains. The plasma frequency is Drude's, unscreened. All electrons are taken to have one mean free path λ, which isn't calculated. Correlations that make electrons heavier are left out.", "These are the figures of the magnetic order that is given, and can change much with that order.", "The remaining notes are on the crystal's structure and ground state.", "r²SCAN puts the magnetic metals Cr, Fe and Co too low in energy beside many of their compounds, so one that has been made can seem unstable, most of all where that element is among its competing phases.", "r²SCAN can give a metal moments that are too large, or that the real one lacks, and can choose the wrong order."], "caution": "The crystal's structure or ground state is in some doubt; see the notes after the results.", "structure": {"cell": {"a": 3.906, "b": 6.525, "c": 12.753}, "sites": [["Sc", "4i", 0, 0, 0.3756], ["Zr", "2b", 0, 0.5, 0.5], ["Fe", "8l", 0, 0.1826, 0.1752], ["Si", "4g", 0, 0.3093, 0], ["Si", "4j", 0.5, 0, 0.2245]], "relaxed_in": "r²SCAN", "starting_structure": "a calculated one from the Open Quantum Materials Database"}, "values": {"plasma_frequency_eV": 1.6, "rms_fermi_velocity_1e5_m_per_s": 1.74, "resistivity_times_mean_free_path_1e-16_ohm_m2": 35.8, "lowest_plasma_frequency_eV": 1.31, "highest_plasma_frequency_eV": 1.93, "resistivity_times_mean_free_path_along_best_axis_1e-16_ohm_m2": 26.0, "resistivity_times_mean_free_path_along_worst_axis_1e-16_ohm_m2": 51.3}, "ground_state": {"method": "r²SCAN", "program": "dft", "energy_above_hull_meV_per_atom": 37, "magnetic_order": "antiferromagnetic"}, "notes_on_the_results": {"notes": ["The plasma frequency is 1.93 eV along a, 1.51 along c and 1.31 along b, with a root mean square of 1.60. On their own k-mesh, these sums have 0.48 states per eV and atom at the Fermi level.", "The resistivity times λ is 26.0 × 10⁻¹⁶ Ω m² along a, 38.8 along c and 51.3 along b, with a harmonic mean of 35.8.", "The remaining notes are on the crystal's structure and ground state.", "In its magnetic order, a distortion shifts atoms by up to 0.02 Å, which is averaged out in the structure that is given."]}, "run_times": {"this_property": ["r²SCAN single point with band energies, 11 runs (22 atoms, 256 k-points, spin-polarised): from 83 s (bands at 78 k-points) to 5.4 min (bands at 320 k-points) on 16 vCPUs (Intel Xeon), summing to 31 min.", "BoltzTraP2, band interpolation and Boltzmann transport, 4 runs (22 atoms, 18 bands): from 5 s (78 irreducible k-points) to 15 s (1,386 irreducible k-points) on 4 vCPUs (Intel Xeon), summing to 33 s.", "Together these used 8.3 vCPU-hours."]}}